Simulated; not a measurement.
{"property": "capture of carriers at a defect's level", "host": "β-Si₃N₄", "formula": "Si3N4", "space_group": "P6_3/m", "defect": "Ge on a site of Si next to a vacancy of N", "symbol": "Ge_Si–v_N", "level": "(-1/-2)", "lies_on": "site 2 of N's 2 kinds (3 Si at a mean 1.74 Å in the crystal)", "series": ["Capture at the levels of Ge_Si–v_N in β-Si₃N₄", "Capture at the (-1/-2) level of Ge_Si in β-Si₃N₄, alone and with a neighbouring defect", "Capture at the (-1/-2) level of v_N in β-Si₃N₄, alone and with a neighbouring defect"], "method": "Every value is calculated by DFT, and not measured, in our plane-wave PAW DFT code. Each is under its method's name: the screened hybrid HSE06; DD-r²SCAN, which is r²SCAN with a share of 1/ε∞ = 0.248 of unscreened exact exchange; the middle-range hybrid HISS; or plain r²SCAN, whose gap is too narrow. The cell has 168 sites, on r²SCAN's lattice, with one mean-value k-point and smooth cutoffs centred on 480 eV (HSE06 and HISS) and 510 eV (DD-r²SCAN and r²SCAN). Each charge's start came from a search of many sites, shapes and spins in r²SCAN and HSE06, on an earlier build. HSE06 relaxed those starts. To find two states that a downhill path joins, one charge's structure is then given the other charge and relaxed. Each method relaxed both states at those spins, and followed each along the line through the minima, with closed shells kept unpolarised. Lower electronic states were searched for at both minima's structures, and not at the other points. The points take a looser SCF tolerance than the default, which moved a test's energy by under 0.2 meV. Where the carrier leaves its orbital on the defect, the difference of the two curves is extended as a straight line. Levels have Kumagai and Oba's correction (Phys. Rev. B 89, 195205), and count from that method's own band edges. The ions beyond the cell are added, as a second vibration that a point charge displaces, to the relaxation energies, Huang–Rhys factors, light, barriers and cross-sections. Cross-sections follow Alkauskas, Yan and Van de Walle (Phys. Rev. B 90, 075202), on each method's anharmonic curves. All take HSE06's electron–phonon coupling with the bands within 26 meV of the edge, uncorrected for the cell's charge, and a point charge's Sommerfeld factor at HSE06's harmonic mean mass. That analysis is by our own code. There is no spin–orbit coupling, dispersion term, vibrational entropy or narrowing of the gap by vibrations.", "lab_check": {"result": "This kind missed most of the marks that were set before it was compared with measurements. Only its levels passed. The figures are HSE06's, mostly for Si, Ge and GaN, and no gate oxide or silicon nitride was checked.", "levels": "Passed in HSE06 and DD-r²SCAN, and missed in the other two. 55 of 57 were found, and missed by 0.13 eV on average (10% of the gap), and by up to 0.67. DD-r²SCAN's missed by 0.13, HISS's by 0.18 and r²SCAN's by 0.28. Differences within a host missed by 0.14 eV, which is 90% of their mean size, though those over 0.2 eV had the right sign in 93% of pairs. The only three in oxides (Ga₂O₃ and ZnO) were all about 0.4 eV too shallow (34 to 71% of their depth). HSE06's gaps of GaN and AlN are 8% too narrow, and the other hybrids' 5 to 16% too wide. Oxides' gaps may be further off.", "relaxation_energies": "Missed. 20 were too large by 0.17 eV on average (53% of the measured mean), as an offset and not a factor, and the other hybrids' were larger still. In GaN about 0.07 eV of that comes from how the measured ones are defined. Changes within a host were good to 28%, and those over 0.1 eV had the right sign in 96% of pairs. Ten phonon energies were 37% too low, largely as they leave out the ions beyond the cell.", "light": "Missed. All 16 energies were too low, by 0.45 eV on average (17%; DD-r²SCAN's missed by 12% and HISS's by 11%) and by up to 1.3 in ZnO, though changes over 0.2 eV within a host all had the right sign. Ten widths in GaN were within 11% on average, but their order was unreliable.", "cross_sections": "Missed badly. 30 of 44 got a value. The 16 that release under three times their relaxation energy were off by a median factor of 10, and by up to 10⁵. The other 14 were off by a median factor of about 6,000, and by up to 10¹⁰ or more, nearly all too low, as were all 7 at attractive centres.", "barriers": "Missed. The cross-sections' own had a value for only 11, which missed by 0.02 eV on average, or as much as their size. Of the 16 classical barriers on the curves, 8 were under 0.1 eV, and the rest were 0.12 to 2.3 eV. So a high barrier or a small cross-section here doesn't show that the real capture is slow."}, "known_error": "A random sample, of 69 levels of 25 defects, was repeated in HSE06 in a cell about twice as large, at one k-point. In gaps over 2 eV the levels moved by 0.3% of the gap on average, the relaxation energies by 1.5% of their mean and the barriers by 5% of theirs. In narrower gaps those were 1.3%, 7% and 27%, the last mostly in a few cases. Cross-sections typically moved under twofold, but at worst by over 10⁵ (in Ge). By the later, fuller set of those repeats, about one in nine distances between the minima, and one in seven Huang–Rhys factors, moved by 10% or more. Searching 26 crossings in all coordinates changed their barriers by about 20% of their mean, and lowered 5 by over 0.1 eV. In a small cell, VASP's HSE06 repeated 172 sums of the two relaxation energies to 0.3% of their mean in the wider gaps, and to 0.5% in the narrower. In one more it ended in another electronic state, and was 55% higher. A barrier that rests on an extended curve is rough. Searching 61 defects again, with three times the random moves, found a lower state at 7 of their 183 stable charges (4%).", "definitions": "Q is the mass-weighted distance along the straight line from the higher charge's minimum (x = 0) to the lower's (x = 1). A charge's relaxation energy is its energy at the other's structure above its own minimum. Its phonon energy is from the cell's curvature along Q about that minimum, and its Huang–Rhys factor counts the phonons in its relaxation. A barrier on the curves is the least classical energy at which the two states meet, with the carrier at its band's edge. Tunnelling or a crossing off the line can make a real activation energy far lower, and a repulsive centre's field adds to it. Marcus's is (released − λ)²/4λ, for the mean relaxation energy λ, where the two are within twofold. A capture is inverted if it releases more than the final charge's relaxation energy. Light's energies are vertical ones, between the level and that band's edge. They're given where they lie in the gap and both charges keep the carrier on the defect, and don't show that it glows. A width is at half height, for a Gaussian. It takes one vibration along the line for all those in the cell, and so is narrower than they would give wherever soft and stiff ones both take part. A cross-section is for direct capture by many phonons alone, into one final structure, and is the coefficient over √(3kT/m), with the density-of-states mass. It leaves out capture through excited or hydrogen-like states, other vibrations, Auger capture and light, so a real one can be far larger. The carrier is taken to be in its band, though many oxides trap holes by themselves. A host's atom between the sites, with an empty site beside it, has sometimes just swung aside by about 1 Å, with its bonds whole. A small v is a vacancy.", "notes_with_values_in_HSE06_unless_they_name_another_method": ["Some of these results are doubtful; see the notes after them."], "band_gap_eV": {"HSE06": 5.77, "DD-r²SCAN": 6.95, "HISS": 6.62, "r²SCAN": 4.99}, "level_above_valence_band_eV": {"HSE06": 4.7, "DD-r²SCAN": 5.25, "HISS": 5.31, "r²SCAN": 3.99}, "distance_between_the_minima_u½Å": {"HSE06": 1.98, "DD-r²SCAN": 2.0, "HISS": 1.96, "r²SCAN": 2.01}, "longest_move_of_an_atom_Å": {"HSE06": 0.2, "DD-r²SCAN": 0.2, "HISS": 0.21, "r²SCAN": 0.2}, "part_of_each_relaxation_energy_from_ions_beyond_the_cell_eV": 0.21, "states": [{"charge": -1, "net_spin_μB": 0, "structure_in_HSE06": "One Ge lies 0.59 Å from a 4-fold site of Si, with 3 N at 1.92 to 2.02 Å and 2 Si at 2.50 Å. A 3-fold site of N is empty, 1.15 Å from the Ge.", "relaxation_energy_eV": {"HSE06": 1.02, "DD-r²SCAN": 1.08, "HISS": 1.11, "r²SCAN": 1.0}, "phonon_energy_meV": {"HSE06": 43, "DD-r²SCAN": 44, "HISS": 46, "r²SCAN": 42}, "Huang_Rhys_factor": {"HSE06": 21.0, "DD-r²SCAN": 21.0, "HISS": 21.0, "r²SCAN": 21.0}}, {"charge": -2, "net_spin_μB": 1, "structure_in_HSE06": "One Ge lies 0.65 Å from a 4-fold site of Si, with 3 N at 2.01 to 2.15 Å and 2 Si at 2.43 to 2.44 Å. A 3-fold site of N is empty, 1.10 Å from the Ge.", "relaxation_energy_eV": {"HSE06": 0.93, "DD-r²SCAN": 1.0, "HISS": 1.01, "r²SCAN": 0.92}, "phonon_energy_meV": {"HSE06": 39, "DD-r²SCAN": 40, "HISS": 41, "r²SCAN": 38}, "Huang_Rhys_factor": {"HSE06": 20.0, "DD-r²SCAN": 21.0, "HISS": 21.0, "r²SCAN": 20.0}}], "electron_capture": {"reaction": "Ge_Si–v_N(-1) + e⁻ → Ge_Si–v_N(-2)", "centre": "repulsive", "energy_released_eV": {"HSE06": 1.06, "DD-r²SCAN": 1.7, "HISS": 1.31, "r²SCAN": 1.0}, "barrier_rests_on_an_extended_curve_in": "HSE06, DD-r²SCAN, HISS and r²SCAN", "barrier_on_the_curves_eV": {"HSE06": 0.01, "HISS": 0.03, "r²SCAN": 0.0}, "Marcus's_barrier_eV": {"HSE06": 0.0, "DD-r²SCAN": 0.1, "HISS": 0.01, "r²SCAN": 0.0}, "emitted_light_eV": {"HSE06": 0.13, "DD-r²SCAN": 0.7, "HISS": 0.3, "r²SCAN": 0.08}, "absorbed_light_that_frees_the_carrier_eV": {"HSE06": 2.09, "DD-r²SCAN": 2.78, "HISS": 2.42, "r²SCAN": 2.0}, "direct_multiphonon_cross_section_at_300_K_cm²": {"HSE06": 1.2e-18, "DD-r²SCAN": 8.7e-20, "HISS": 7.7e-19, "r²SCAN": 1.4e-18}, "its_range_among_the_hybrids_in_decades": 1.1, "in_HSE06": {"coupling_eV_per_u½Å": 0.0098, "coupling_taken_at": "Ge_Si–v_N(-2)", "Sommerfeld_factor_at_300_K": 0.0019, "coefficient_at_300_K_cm³_per_s": 1.7e-11, "cross_section_cm²": {"150 K": 1.9e-19, "450 K": 2.7e-18}, "its_activation_energy_near_300_K_eV": 0.06}}, "hole_capture": {"reaction": "Ge_Si–v_N(-2) + h⁺ → Ge_Si–v_N(-1)", "centre": "attractive", "energy_released_eV": {"HSE06": 4.7, "DD-r²SCAN": 5.25, "HISS": 5.31, "r²SCAN": 3.99}, "barrier_on_the_curves_eV": {"HSE06": "over 2.5", "DD-r²SCAN": "over 2.5", "HISS": "over 2.5", "r²SCAN": "over 2.5"}, "Marcus's_barrier_eV": {"HSE06": "over 2.5", "DD-r²SCAN": "over 2.5", "HISS": "over 2.5", "r²SCAN": 2.39}, "emitted_light_eV": {"HSE06": 3.68, "DD-r²SCAN": 4.17, "HISS": 4.2, "r²SCAN": 2.99}, "its_width_at_0_K_eV": {"HSE06": 0.58, "DD-r²SCAN": 0.59, "HISS": 0.6, "r²SCAN": 0.57}, "absorbed_light_that_frees_the_carrier_eV": {"HSE06": 5.63, "DD-r²SCAN": 6.25, "HISS": 6.33, "r²SCAN": 4.91}, "doubts_on_the_cross_section": "In HSE06 the capture releases over three times its relaxation energy, where one vibration gives far too little, and other routes usually take over. An attractive centre often captures much faster through its hydrogen-like states.", "direct_multiphonon_cross_section_at_300_K_cm²": {"HSE06": "under 1e-24", "DD-r²SCAN": "under 1e-24", "HISS": "under 1e-24", "r²SCAN": "under 1e-24"}, "in_HSE06": {"coupling_eV_per_u½Å": 0.008, "coupling_taken_at": "Ge_Si–v_N(-1)", "Sommerfeld_factor_at_300_K": 41.0}}, "agreement_between_methods": {"the_level_lies": {"in the gap's upper half": "HSE06, DD-r²SCAN, HISS and r²SCAN"}, "the_lower_barrier_on_the_curves_is": {"the electron's": "HSE06, DD-r²SCAN, HISS and r²SCAN"}, "the_electron's_capture_is": {"inverted": "HSE06, DD-r²SCAN, HISS and r²SCAN"}, "the_hole's_capture_is": {"inverted": "HSE06, DD-r²SCAN, HISS and r²SCAN"}, "range_of_λ_among_the_hybrids_as_percent_of_its_mean": 8}, "atoms_in_HSE06": {"orbital_that_takes_the_carrier": "By Löwdin's projections at x = 0.5 and one k-point, which can make like atoms differ, it has 39% on Ge1 (mostly p), 11% on Si2 (mostly p), 11% on Si1 (mostly p), 8% on N2 (mostly p) and 8% on N3 (mostly p), and 2% on the half of the atoms that is furthest from the defect.", "bonds_and_near_distances_that_change_most_Å_from_-1_to_-2": ["N2–Ge1 2.019 → 2.149", "N3–Ge1 2.020 → 2.149", "Si2–Si1 3.143 → 3.048", "N1–Ge1 1.921 → 2.014", "Si1–Ge1 2.499 → 2.435", "Si2–Ge1 2.498 → 2.435", "N2–Si3 1.710 → 1.669"], "shortest_distances_between_a_vacancy's_neighbours_Å": ["Si–Ge 2.50 → 2.43 (3.05 in the perfect crystal)", "Si–Ge 2.50 → 2.44 (3.05 in the perfect crystal)", "Si–Si 3.14 → 3.05 (2.91 in the perfect crystal)"], "columns": "atom | place at x = 0, in Å from the defect's middle | move to x = 1, in Å | moments at x = 0 and 1, in μB | Bader charges likewise", "nearest_atoms": ["Ge1 | 0.47 0.33 0.00 | -0.12 0.09 0.00 | 0.00 0.32 | 1.44 1.07", "Si1 | -1.13 -0.78 1.57 | 0.01 -0.02 -0.05 | 0.00 0.11 | 2.21 2.10", "Si2 | -1.13 -0.77 -1.57 | 0.02 -0.02 0.05 | 0.00 0.11 | 2.21 2.10", "N1 | 2.23 -0.44 0.00 | -0.05 0.03 0.00 | 0.00 -0.01 | -2.17 -2.19", "N2 | 0.81 1.64 1.50 | 0.16 0.07 0.10 | 0.00 0.08 | -2.19 -2.24", "N3 | 0.81 1.64 -1.50 | 0.16 0.07 -0.10 | 0.00 0.08 | -2.19 -2.24", "Si3 | 0.92 0.71 2.93 | 0.02 0.01 0.02 | 0.00 0.01 | 3.19 3.19"]}, "curves_in_HSE06": {"columns": "x | Q in u½Å | the cell's energy in eV above its own minimum, of Ge_Si–v_N(-1) | of Ge_Si–v_N(-2). Brackets mark a point that the curve leaves out, as one charge's electrons are changing their state there or before it, and a dash one that wasn't obtained.", "points": ["-1.69 | -3.36 | 2.595 | –", "-1.24 | -2.47 | 1.400 | –", "-0.82 | -1.62 | 0.604 | –", "-0.41 | -0.80 | 0.146 | (1.264)", "0.00 | 0.00 | 0.000 | 0.723", "0.25 | 0.50 | 0.054 | 0.409", "0.50 | 0.99 | 0.212 | 0.182", "0.75 | 1.49 | 0.468 | 0.045", "1.00 | 1.98 | 0.816 | 0.000", "1.44 | 2.85 | 1.625 | 0.136", "1.93 | 3.82 | 2.773 | 0.587", "2.45 | 4.85 | 4.225 | 1.380", "3.03 | 6.00 | 6.012 | 2.573"]}, "repeats": {"HSE06_in_84_sites_at_one_k_point": {"level_above_valence_band_eV": 4.71, "distance_u½Å": 1.95, "relaxation_energies_eV": [1.03, 0.94], "barriers_eV": {"electron": 0.0, "hole": "over 2.5"}, "sum_of_that_cell's_own_two_relaxation_energies_at_those_structures_eV": {"HSE06 in our DFT code": 1.465, "HSE06 in VASP 6.6.1, at 600 eV": 1.465}}}, "host_crystal": {"primitive_cell_Å": ["0.0000 0.0000 -2.9061", "3.8027 -6.5865 0.0000", "-7.6055 0.0000 0.0000"], "supercell_matrix": [[0, 2, 1], [0, 1, -1], [-4, -1, 0]], "nearest_image_Å": 13.2, "means_over_directions_in_r²SCAN": {"optical_permittivity": 4.02, "static_permittivity": 7.75, "mean_longitudinal_optical_phonon_meV": 130}, "masses_of_one_band_and_valley_in_HSE06": {"electron": {"density_of_states": 0.71, "harmonic_mean": 0.47}, "hole": {"density_of_states": 1.0, "harmonic_mean": 0.96}}}, "notes_on_the_results": {"notes_with_values_in_HSE06_unless_they_name_another_method": ["This Ge_Si–v_N(-1) lies 0.02 eV above the lowest that was found at that charge. The level between the two charges' lowest states is at 4.72 eV from the valence band's edge."]}, "run_times": ["HSE06 relaxation and search for lower electronic states in our DFT code, 3 runs (167 atoms): 17 to 23 s each on one H200.", "HSE06 in our DFT code: both charges' relaxations, the points of both curves, and the searches for lower electronic states, 2 runs (83 to 167 atoms): 64 to 127 s each on one H200.", "HSE06 relaxation of the perfect supercell, and band edges in the primitive cell, in our DFT code, 2 runs (84 to 168 atoms): 14 to 27 s each on one H200.", "HSE06 electron–phonon couplings with the band edges in our DFT code (167 atoms): 99 s on one H200.", "DD-r²SCAN in our DFT code: both charges' relaxations, the points of both curves, and the searches for lower electronic states (167 atoms): 158 s on one H200.", "DD-r²SCAN relaxation of the perfect supercell, and band edges in the primitive cell, in our DFT code (168 atoms): 17 s on one H200.", "HISS in our DFT code: both charges' relaxations, the points of both curves, and the searches for lower electronic states (167 atoms): 143 s on one H200.", "HISS relaxation of the perfect supercell, and band edges in the primitive cell, in our DFT code (168 atoms): 37 s on one H200.", "r²SCAN in our DFT code: both charges' relaxations, the points of both curves, and the searches for lower electronic states (167 atoms): 324 s on 32 vCPUs (AMD EPYC).", "r²SCAN relaxation of the perfect supercell, and band edges in the primitive cell, in our DFT code (168 atoms): 12 s on 32 vCPUs (AMD EPYC)."]}